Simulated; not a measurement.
{"formula": "Li5MnCl8", "space_group": "Cmmm", "property": "refractive index and optical absorption", "method": {"name": "r²SCAN+U by independent particles, moved to HSE06's gap, without excitons, local fields, phonons or spin–orbit coupling", "program": "dft", "known_error": "We have no test on magnets, and in our tests on 54 other crystals with direct gaps over 1.2 eV, it missed the refractive index measured below the gap by 3% on average."}, "notes": ["The onsets share the error of HSE06's gap. In our tests on 44 magnetic insulators of 3d metals, HSE06 missed the measured gap, mostly an edge of absorption, by 0.7 eV on average, and was usually too wide.", "The remaining notes are on the crystal's structure and ground state.", "In our tests on five chlorides and bromides, the gap in r²SCAN with a U was up to 1.5 eV too narrow.", "r²SCAN+U can choose the wrong magnetic order, or give one to a crystal that really has none."], "caution": "Some of these results are doubtful; see the notes after them.", "structure": {"cell": {"a": 7.12, "b": 10.662, "c": 7.11}, "sites": [["Li", "2a", 0, 0, 0], ["Li", "8m", 0.25, 0.25, 0.2429], ["Mn", "2d", 0, 0, 0.5], ["Cl", "4i", 0, 0.243, 0], ["Cl", "4j", 0, 0.242, 0.5], ["Cl", "8o", 0.231, 0, 0.2685]], "relaxed_in": "r²SCAN+U (U = 1.7 eV on Mn)", "starting_structure": "a calculated one, made by putting other elements into a structure from the Materials Project or the Crystallography Open Database and relaxing it with the learned potential PET-OMat"}, "values": {"refractive_index_at_long_wavelengths": 1.8, "electronic_permittivity": 3.24, "refractive_index_at_589_nm": 1.88, "refractive_index_at_589_nm_by_polarisation": {"along a": 1.93, "along b": 1.74, "along c": 1.97}, "birefringence_at_long_wavelengths": 0.146, "birefringence_at_589_nm": 0.224, "abbe_number": null, "onset_of_direct_absorption_at_1_per_μm_eV": 2.66, "onset_above_band_gap_eV": 0.69, "onset_of_direct_absorption_at_10_per_μm_eV": 2.82, "direct_absorption_at_589_nm_per_μm": 0.0071, "efficiency_of_an_ideal_solar_cell_0.5_μm_thick_by_direct_absorption_percent": 6.8}, "ground_state": {"method": "r²SCAN+U", "program": "dft", "energy_above_hull_meV_per_atom": 4, "magnetic_order": "antiferromagnetic"}, "notes_on_the_results": {"notes": ["Every transition is moved up by 1.11 eV, which makes the least direct gap 1.97 eV, as in HSE06. That is also its band gap.", "The transition across r²SCAN+U's least direct gap is forbidden or nearly so: its Kane energy 2|p|²/m is under 0.01 eV. No transition at that point up to 3.0 eV higher has a mean Kane energy of 1 eV.", "Direct absorption that is under 1 per μm, but can still matter in a thick piece, begins at the least direct gap of 1.97 eV.", "The polarisations' onsets lie close together: their spread, from where one reaches 1 per μm to where all do, is 0.04 eV.", "Up to 9 eV, the mean ε₂, smoothed by 0.1 eV, has 6 peaks, of which the lowest in energy and the most prominent are 1.4 at 2.9 eV, 0.85 at 4.3 eV, 1.2 at 5.4 eV and 1.2 at 6.3 eV.", "Light of 589 nm lies above the direct gap, so the index there is the real part of a complex one, which we haven't tested and which can change fast with the wavelength. The mean index rises by 0.1425 from 656 to 486 nm, for an Abbe number of 6.2, which doesn't count, since the crystal absorbs at or near those wavelengths.", "Sunlight (AM1.5G) offers 15.2 mA/cm² above the band gap of 1.97 eV, of which a film 500 nm thick on a mirror, with no reflection at its front, absorbs 4.5. With only the radiative loss of a perfect absorber with that gap, a film's efficiency would be 6.8%. That is as uncertain as the absorption near the edge.", "The shift exceeds the gap that it corrects, so the strength of the absorption near the edge is uncertain. Where that absorption is strong, the index is uncertain too, even at long wavelengths. In a magnet one shift for all transitions is crude, and those within an ion's own shell, which colour many such crystals, are missing."]}, "run_times": {"this_property": ["HSE06 single point with band energies (28 atoms, 16 k-points, bands at 3 k-points, spin-polarised): 76 s on 16 vCPUs (Intel Xeon).", "r²SCAN+U single point with independent-particle optics (28 atoms, 96 k-points, 48-point k-mesh for the optics, 201 bands, k·p interpolation between the k-points, spin-polarised): 2.3 min on 16 vCPUs (Intel Xeon).", "r²SCAN+U single point with independent-particle optics (28 atoms, 96 k-points, 1 k-point for the optics, 49 empty bands, spin-polarised): 18 s on 16 vCPUs (AMD EPYC).", "Together these used 61 vCPU-minutes."]}}